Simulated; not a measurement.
{"formula": "MnNiSb", "space_group": "F-43m", "property": "the band gap in the modified Becke–Johnson potential, a semilocal stand-in for a hybrid", "method": {"name": "the mBJ potential, starting from the crystal as relaxed in r²SCAN", "program": "VASP 6.6.1", "run_in": "mBJ", "in_general": "Tran and Blaha's potential (2009) is made for gaps. It is self-consistent on the ground state's structure and magnetic order, without spin–orbit coupling. In our tests against measured gaps, it erred by 0.2 eV without bias for 29 common s–p semiconductors, where r²SCAN was 0.55 too low. mBJ averaged 0.7 too low for wide-gap insulators, 0.4 for empty d shells and 1.3 for copper(I). Open d shells can be far off. VASP gives the potential and its levels, and our own scripts find the band edges.", "caveats": ["The authors of mBJ fitted its two parameters to the measured band gaps of 23 solids, and this crystal may have been among them."]}, "structure": {"cell": {"a": 5.89}, "sites": [["Mn", "4a", 0, 0, 0], ["Ni", "4c", 0.25, 0.25, 0.25], ["Sb", "4b", 0.5, 0.5, 0.5]], "relaxed_in": "r²SCAN", "starting_structure": "a measured one from the Crystallography Open Database"}, "values": {"band_gap_in_mBJ_in_eV": 0, "excess_of_the_least_direct_gap_over_the_band_gap_in_mBJ_in_eV": null}, "notes_on_the_results": {"notes": ["Band gap in mBJ, by VASP, on the structure and in the magnetic order that r²SCAN gave: none, so it is a metal. It keeps the ground state's symmetry and order of moments, so a gapped state with the orbitals or the charges ordered otherwise would be missed.", "The potential's strength c, which follows from the cell's mean of |∇ρ|/ρ, is 1.21. Becke and Johnson's own potential has c = 1.", "Band gap in r²SCAN itself, by our DFT code in the ground state: none, so it is a metal.", "Moments within atomic spheres in mBJ: Mn 3.76 μB (r²SCAN has 3.88), Ni 0.28 μB (r²SCAN has 0.18)."]}, "run_times": {"this_calculation": ["VASP, mBJ ground state and band-edge search, including its r²SCAN start (3 atoms, 432 k-points, spin-polarised): 84 s on 16 vCPUs (AMD EPYC)."]}}